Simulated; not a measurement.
{"formula": "ThNBr", "space_group": "P4/nmm", "property": "quasiparticle band gap", "method": {"name": "G₀W₀ from r²SCAN with the DFT code's correction for the incomplete basis and the self-energy's off-diagonal terms, without phonons or spin–orbit coupling, but for the values that name the coupling", "program": "The DFT code, with the basis correction and the off-diagonal terms from", "known_error": "In our tests on 3 compounds of La or Th, G₀W₀ from r²SCAN with the basis correction and the off-diagonal terms missed 3 measured band gaps by 0.4 eV on average (by 7% in the median) and by 0.6 at worst, and was always too wide. Spin–orbit coupling was included in those tests."}, "notes": ["For the gap with spin–orbit coupling, each band edge is moved as the coupling moves it in r²SCAN.", "Excitons absorb light below this gap: in our calculations on halides by 0.1 eV in a network with a narrow gap, as in PbI₂, and by 0.5 to 2.3 eV where the gap is wide or the complexes are separate, as in NaCl, LiF and Cs₂TiBr₆.", "Coordinates of k are in the reciprocal axes of the conventional cell."], "caution": "The crystal's structure or ground state is in some doubt; see the notes after the results.", "structure": {"origin_choice": 2, "cell": {"a": 4.093, "c": 7.585}, "sites": [["Th", "2c", 0.25, 0.25, 0.1514], ["N", "2a", 0.75, 0.25, 0], ["Br", "2c", 0.25, 0.25, 0.6334]], "relaxed_in": "r²SCAN+rVV10", "starting_structure": "a calculated one from the Materials Project"}, "values": {"band_gap_eV": 3.87, "gap_type": "indirect", "valence_top_at": "near k = (0.29, 0.29, 0.08)", "conduction_bottom_at": "Γ", "least_direct_gap_eV": 4.12, "least_direct_gap_at": "Γ", "numerical_error_eV": 0.26, "quasiparticle_weight_at_valence_top": 0.78, "quasiparticle_weight_at_conduction_bottom": 0.8, "gap_between_the_same_states_in_r²SCAN_eV": 2.89, "gap_between_the_same_states_with_bare_exchange_eV": 11.2, "band_gap_with_spin_orbit_eV": 3.86, "valence_top_with_spin_orbit_at": "near k = (0.29, 0.29, 0)", "least_direct_gap_with_spin_orbit_eV": 4.0}, "ground_state": {"method": "r²SCAN+rVV10", "program": "dft", "energy_above_hull_meV_per_atom": 0, "band_gap_eV": 2.86, "band_gap_with_spin_orbit_eV": 2.85, "magnetic_order": "none"}, "notes_on_the_results": {"notes": ["G₀W₀ starts from r²SCAN without rVV10, whose gap on this structure is 2.89 eV.", "On 64 k-points, with the screening and the empty bands cut off at 100 eV, G₀W₀'s gap is an unconverged 3.71 eV between the two states that form the edges with the basis correction, but before the bands mix. Extrapolating the mesh, from 32 and 64 points, changes that by 0.00 eV. The DFT code's own correction for the incomplete basis, taken from two further runs on that finer mesh, one without it and one with it and with the program's own choice of bands and screening cutoff, changes it by +0.23 eV. The self-energy's off-diagonal terms, which let the bands mix, are from one more run on that mesh, with more bands, and change the gap by −0.07 eV. An edge lies between the mesh's points, where the correction is interpolated. The numerical error is about ±0.26 eV, mostly from the basis. The basis's share of that error isn't measured for this crystal, but is taken as 40% of the correction, and at least 0.25 eV. That of the mixing is taken as 2% of the gap.", "r²SCAN can mix the empty f levels of Th with the d levels, which the off-diagonal terms can undo. For Th the effect of those terms is less sure, and may be overstated.", "The weights Z, the gaps between the same states and any remark on the bands' order are for the states before they mix.", "The compact f levels of Th converge very slowly with the basis in GW, so where they form a band edge, the gap rests on the DFT code's correction for that basis, and may be off by a few tenths of an eV.", "Spin–orbit coupling changes r²SCAN's gap by under 0.02 eV.", "The quasiparticle equation is linearised, but for the off-diagonal terms' effect, which is the difference between its roots with and without them. The weights Z are from the runs without the basis correction.", "The DFT code gives the quasiparticle levels and their correction for the basis, and our own scripts extrapolate them in k-points and interpolate them onto a denser mesh of k-points.", "The remaining notes are on the crystal's structure and ground state.", "The crystal's strongest bonds, judged by their lengths, formed layers before its relaxation, and now form a three-dimensional network."]}, "run_times": {"this_property": ["G₀W₀@r²SCAN quasiparticle energies with their ground state, 2 runs (6 atoms, 313 bands, 100 eV screening cutoff): 24 s (32 k-points) and 33 s (64 k-points) on 4 vCPUs (Intel Xeon).", "r²SCAN+rVV10 single point with band energies, 2 runs (6 atoms, 64 k-points): 4 s (bands at 11 k-points) and 6 s (bands at 2 k-points) on 4 vCPUs (Intel Xeon).", "G₀W₀@r²SCAN quasiparticle energies without the basis correction, with their ground state (6 atoms, 64 k-points, 313 bands, 100 eV screening cutoff): 65 s on 4 vCPUs (Intel Xeon).", "G₀W₀@r²SCAN quasiparticle energies with the basis correction, with their ground state (6 atoms, 64 k-points, 223 bands, 100 eV screening cutoff): 74 s on 4 vCPUs (Intel Xeon).", "G₀W₀@r²SCAN quasiparticle energies with the basis correction and off-diagonal terms, with their ground state (6 atoms, 64 k-points, 268 bands, 100 eV screening cutoff): 1.7 min on 4 vCPUs (Intel Xeon).", "r²SCAN single point, 2 runs (6 atoms): 5 s (64 k-points) and 7 s (294 k-points) on 4 vCPUs (AMD EPYC).", "r²SCAN single point with band energies, 2 runs (6 atoms, 64 k-points): 6 s (bands at 10 k-points) and 8 s (bands at 67 k-points) on 4 vCPUs (AMD EPYC).", "r²SCAN+SOC single point with band energies (6 atoms, 64 k-points, with a search for the band edges over many further k-points): 7 s on 16 vCPUs (Intel Xeon).", "r²SCAN single point with band energies (6 atoms, 64 k-points, bands at 2 k-points): 4 s on 4 vCPUs (Intel Xeon).", "Together these used 24 vCPU-minutes."]}}